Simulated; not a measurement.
{"formula": "Fe2TiSi", "space_group": "Fm-3m", "property": "Mössbauer parameters", "of": {"nucleus": "57Fe"}, "method": {"name": "r²SCAN", "program": "dft", "known_error": "In our tests its isomer shifts missed 37 measured ones by 0.07 mm/s on average, and its splittings were typically a quarter off, but far more in FeSi, FeP and FeSe and where d orbitals are nearly degenerate."}, "notes": ["The parameters are for atoms at rest.", "The isomer shift is against α-iron, at room temperature, from the density at the nucleus by a straight line that is fitted to measured shifts.", "The remaining notes are on the crystal's structure and ground state.", "In an intermetallic compound, boride, carbide or silicide of a transition metal, the gap in r²SCAN can be too wide as well as too narrow."], "structure": {"cell": {"a": 5.645}, "sites": [["Fe", "8c", 0.25, 0.25, 0.25], ["Ti", "4a", 0, 0, 0], ["Si", "4b", 0.5, 0.5, 0.5]], "relaxed_in": "r²SCAN", "starting_structure": "a calculated one from the Materials Cloud three-dimensional crystals database, as copied in the data set Massive Atomic Diversity"}, "values": {"sites": {"Fe": {"isomer_shift_mm_per_s": 0.11, "quadrupole_splitting_mm_per_s": 0}}}, "ground_state": {"method": "r²SCAN", "program": "dft", "energy_above_hull_meV_per_atom": 0, "magnetic_order": "none"}, "notes_on_the_results": {"notes": ["By Löwdin's projections, Fe's d orbitals hold 7.10 electrons. These counts move charge from anions to cations, so they compare only between sites with like neighbours, and to about 0.03 electron."]}, "run_times": {"this_property": ["r²SCAN single point with electric field gradients (4 atoms, 1,024 k-points): 2 s on 4 vCPUs (AMD EPYC).", "r²SCAN single point (4 atoms, 1,024 k-points): 2 s on 4 vCPUs (AMD EPYC).", "Together these used 16 vCPU-seconds."]}}